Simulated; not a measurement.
{"material": "amorphous SiO₂/largely crystalline HfO₂ with an oxide layer of 50% Al and 50% Tc", "family": "dipole layers between amorphous silica and largely crystalline hafnia", "design": {"dopant": "Tc", "codopant": "Al", "share": 50}, "added_cations_1e14_per_cm2": {"Al": 3.63, "Tc": 3.63}, "method": "Learned potentials made this structure. NEP89 quenched the two films, and PET-MAD relaxed them, and then, with every mass set to 25 u, melted the middle of the stack at 5000 K, held it at 3200 K for 4.5 ps, cooled it to 1400 K in 9 ps and then to 100 K, and relaxed it. r²SCAN at 500 eV (PAW, Γ point, dipole correction) then relaxed it for up to 12 steps, towards 0.12 eV/Å. Atoms tagged 0 stayed where the potentials put them, and those tagged 2 moved as one body. The undoped stacks' and crystalline oxides' values were calculated beforehand in the DFT code, with the same PAW files. A threshold shift is the vacuum step of a blank, which is the same stack with a layer of HfO₂, less this stack's. In trials with Tc alone, no chain of bonds joined the silica to the hafnia in 8 of 11 cells. The shift of such a cell is that of two separate faces with the oxide between them, and not of a bonded gate stack.", "check_against_measurements": "This method missed its check: for six elements, differences between mean shifts were 0.32 V off, where 0.25 was allowed and predicting no change gives 0.44. That supports a large change's direction, and not its size. The other quantities are unchecked. Measured with Al alone, in other stacks: +40 mV for each 10¹⁴/cm² (Suarez-Segovia et al., IEEE Electron Device Letters), and +0.12 V for 0.56 nm of its oxide (Zheng et al., IEEE Transactions on Electron Devices, 2022). No measured shift was compared for Tc.", "limits": "There is no silicon channel, gate metal or fixed charge, and the layer was put at the interface by hand. The potentials have no explicit long-range electrostatics. PET-MAD's energies favour large dipoles more than r²SCAN's do, so it probably exaggerates differences between layers. The slab's free faces can set its gap. The melt's height is fixed by an assumed volume for each oxide, which the added thickness mostly repeats.", "note": "This is one small glass. Its step scatters from glass to glass by 0.6 to 1.2 V, depending on the layer, so only the mean of many is a prediction. A state's shares are as the DFT code divides it among the atoms, and another division would give other shares.", "zero_of_the_shifts": "The blank only adds HfO₂ to HfO₂, which should shift nothing, yet its vacuum step lies 0.26 ± 0.05 V from that of the stack with no layer, for an unknown cause. So the zero of these shifts is unsure by about that much, and those from the blank were mostly more negative than the measured ones.", "left_out_of_the_mean_because": "the gap was under 0.2 eV", "r2SCAN": {"vacuum_step_hafnia_less_silica_eV": -2.261, "slab_gap_eV": 0.028, "highest_filled_state_shares": {"O": 0.95, "Si": 0.05, "Hf": 0.0, "Al": 0.0, "Tc": 0.0}, "lowest_empty_state_shares": {"O": 0.48, "Si": 0.0, "Hf": 0.01, "Al": 0.01, "Tc": 0.5}, "threshold_shift_V": 0.91, "largest_force_left_eV_per_angstrom": 0.108, "dopants": {"Al": {"effective_coordination_number": 3.63, "oxygen_bond_angstrom": 1.755, "share_of_its_oxygens_on_Si": 0.31, "share_of_its_oxygens_on_Hf": 0.46}, "Tc": {"effective_coordination_number": 3.85, "oxygen_bond_angstrom": 1.715, "share_of_its_oxygens_on_Si": 0.12, "share_of_its_oxygens_on_Hf": 0.31}}, "Si_O_Si_bridges": 45, "oxygens_on_one_Si": 6, "O_O_bonds": 0}, "structure_from_the_learned_potentials": {"cell_angstrom": [10.5, 10.5, 30.0], "elements": "O O O O Si O O Si O Si O Si O O O O O Si Si O O Si Si Si O Si O O O Si O O O Si Si O O O Si O Si O O Si O Si O O Si O O O O O Si O O O O O O Si O Si Si O O O Si O O Si O O Hf O O O O O Hf O Hf Hf O O O Hf Hf O Hf Hf O O Hf Hf O O O O O O O O O Hf O O Hf Hf O O O O O O O Hf O O O Hf Hf Hf O Hf Hf O O O Hf O O O Hf O O O Hf O Hf O Hf O Al Al O Tc O O O O O Tc O O Tc Al O O O O O O Al Tc O O O O O O", "tags": "1110101011001110101010100111111101010000011100000000000110011100111100011122121222121121222221111111221212212122121121211121112222122112211121221111111111111111111111111111", "positions_angstrom": [[2.199, 5.911, 11.285], [7.768, 8.201, 9.577], [9.662, 2.31, 12.784], [5.884, 2.443, 5.375], [0.193, 3.378, 12.202], [0.564, 1.267, 5.29], [6.976, 1.079, 12.074], [8.22, 1.629, 8.175], [8.889, 5.895, 9.132], [3.56, 5.699, 10.379], [4.979, 0.571, 7.14], [3.121, 4.092, 7.557], [9.993, 6.586, 11.53], [0.172, 9.747, 9.17], [1.332, 8.415, 11.81], [8.508, 2.124, 5.135], [10.04, 0.031, 11.529], [9.2, 8.319, 5.752], [1.323, 8.669, 8.786], [8.0, 7.351, 5.146], [5.595, 0.837, 9.766], [5.835, 0.018, 8.393], [10.075, 0.531, 9.937], [1.862, 1.843, 8.652], [3.276, 1.653, 5.506], [4.142, 8.11, 8.796], [8.684, 1.383, 9.734], [3.27, 4.876, 9.002], [9.947, 4.164, 10.987], [0.992, 7.012, 11.097], [4.716, 5.041, 11.31], [0.978, 7.276, 9.51], [7.012, 6.582, 7.423], [9.054, 5.529, 10.697], [3.934, 6.487, 6.044], [2.866, 9.084, 9.121], [9.583, 1.3, 7.372], [5.411, 6.386, 5.35], [4.66, 1.943, 6.324], [0.157, 7.94, 5.103], [6.974, 6.236, 5.822], [2.17, 0.352, 11.853], [3.04, 1.878, 9.752], [6.218, 4.509, 11.53], [1.915, 0.639, 7.56], [9.534, 1.0, 5.768], [1.792, 3.168, 7.689], [2.84, 7.321, 5.185], [8.152, 7.243, 8.383], [7.395, 0.229, 7.987], [2.162, 9.77, 5.299], [4.149, 7.168, 7.486], [7.429, 4.682, 5.503], [3.195, 5.057, 6.27], [1.643, 8.293, 5.682], [4.362, 1.839, 11.903], [4.222, 7.129, 10.06], [9.048, 9.944, 5.501], [7.467, 2.858, 7.417], [8.106, 4.844, 15.146], [6.344, 3.151, 10.7], [5.83, 1.651, 11.138], [4.41, 3.12, 7.414], [1.981, 0.748, 5.915], [2.822, 1.76, 11.376], [0.602, 1.732, 9.644], [5.442, 9.004, 8.61], [1.737, 2.892, 11.888], [7.337, 3.072, 5.809], [9.196, 7.953, 7.355], [1.437, 8.235, 7.279], [0.969, 9.894, 12.33], [0.416, 0.651, 21.054], [0.49, 8.636, 21.194], [2.261, 0.512, 24.47], [0.509, 6.91, 24.894], [4.21, 0.597, 20.755], [2.265, 9.759, 22.885], [7.528, 0.591, 20.387], [5.762, 9.766, 22.882], [9.26, 0.513, 24.467], [5.762, 7.239, 23.083], [9.287, 9.848, 20.795], [5.761, 0.516, 24.466], [0.648, 5.86, 20.816], [0.526, 4.448, 13.51], [5.761, 1.989, 23.076], [5.818, 9.865, 20.789], [7.512, 8.353, 23.365], [7.512, 4.47, 24.839], [5.761, 5.765, 24.47], [0.513, 3.098, 23.368], [4.013, 4.47, 24.842], [4.031, 5.89, 21.054], [3.943, 5.167, 17.379], [9.246, 4.691, 20.736], [4.726, 0.231, 18.209], [7.545, 5.399, 11.347], [9.431, 7.517, 14.782], [0.468, 3.384, 21.26], [0.511, 4.468, 24.839], [9.262, 7.234, 23.073], [2.288, 8.473, 19.391], [7.514, 6.913, 24.892], [7.573, 8.653, 21.267], [7.512, 3.102, 23.365], [2.261, 7.231, 23.079], [0.295, 7.213, 17.371], [4.01, 8.351, 23.369], [0.494, 7.29, 19.287], [7.512, 9.72, 24.84], [0.51, 9.718, 24.836], [2.184, 0.855, 19.23], [2.262, 1.981, 23.078], [3.953, 3.312, 21.098], [4.037, 8.633, 21.247], [4.009, 6.911, 24.897], [5.698, 4.584, 20.686], [9.263, 1.984, 23.078], [7.465, 0.883, 17.524], [5.3, 5.69, 18.846], [2.303, 4.749, 20.747], [4.011, 3.102, 23.367], [4.026, 7.339, 19.602], [1.775, 2.61, 15.225], [2.282, 9.969, 20.745], [2.261, 5.762, 24.471], [5.761, 4.517, 22.884], [4.011, 1.661, 24.893], [4.013, 9.72, 24.843], [0.541, 2.085, 19.685], [7.51, 1.663, 24.891], [9.259, 9.762, 22.882], [4.103, 7.802, 17.428], [7.645, 7.248, 19.23], [9.262, 4.511, 22.881], [0.511, 1.66, 24.897], [7.81, 7.136, 17.317], [3.875, 2.108, 19.289], [0.051, 4.354, 16.331], [9.261, 5.764, 24.465], [7.522, 3.365, 21.304], [0.512, 8.348, 23.365], [2.264, 4.51, 22.886], [9.317, 7.401, 16.482], [7.519, 2.283, 19.886], [2.615, 5.894, 18.852], [6.566, 4.248, 14.928], [9.127, 2.991, 19.412], [6.527, 2.69, 15.521], [2.571, 5.2, 15.682], [3.518, 10.036, 15.835], [9.394, 9.471, 16.386], [4.612, 9.472, 16.963], [4.009, 3.306, 17.615], [7.337, 5.782, 20.687], [9.065, 0.564, 17.097], [8.59, 0.912, 12.673], [8.455, 10.346, 13.985], [5.834, 8.403, 19.376], [2.092, 3.321, 19.313], [9.931, 0.556, 18.648], [9.255, 8.535, 19.281], [9.313, 5.974, 19.236], [9.597, 9.19, 14.471], [1.231, 4.185, 15.16], [9.657, 1.797, 16.142], [0.608, 9.828, 13.861], [5.427, 5.226, 15.835], [6.171, 4.197, 13.183], [5.915, 2.863, 19.444], [6.091, 9.355, 16.194]]}, "structure_after_r2SCAN": {"cell_angstrom": [10.5, 10.5, 30.0], "elements": "O O O O Si O O Si O Si O Si O O O O O Si Si O O Si Si Si O Si O O O Si O O O Si Si O O O Si O Si O O Si O Si O O Si O O O O O Si O O O O O O Si O Si Si O O O Si O O Si O O Hf O O O O O Hf O Hf Hf O O O Hf Hf O Hf Hf O O Hf Hf O O O O O O O O O Hf O O Hf Hf O O O O O O O Hf O O O Hf Hf Hf O Hf Hf O O O Hf O O O Hf O O O Hf O Hf O Hf O Al Al O Tc O O O O O Tc O O Tc Al O O O O O O Al Tc O O O O O O", "tags": "1110101011001110101010100111111101010000011100000000000110011100111100011122121222121121222221111111221212212122121121211121112222122112211121221111111111111111111111111111", "positions_angstrom": [[2.228, 5.909, 11.294], [7.755, 8.139, 9.611], [9.682, 2.333, 12.764], [5.884, 2.443, 5.375], [0.221, 3.374, 12.15], [0.564, 1.267, 5.29], [7.001, 1.086, 12.095], [8.22, 1.629, 8.175], [8.921, 5.89, 9.1], [3.576, 5.701, 10.367], [4.979, 0.571, 7.14], [3.121, 4.092, 7.557], [10.016, 6.579, 11.51], [0.18, 9.731, 9.192], [1.344, 8.415, 11.795], [8.508, 2.124, 5.135], [10.045, 0.036, 11.542], [9.2, 8.319, 5.752], [1.338, 8.668, 8.785], [8.0, 7.351, 5.146], [5.602, 0.804, 9.787], [5.835, 0.018, 8.393], [10.075, 0.522, 9.937], [1.862, 1.843, 8.652], [3.276, 1.653, 5.506], [4.155, 8.113, 8.79], [8.693, 1.386, 9.733], [3.265, 4.872, 9.004], [9.99, 4.168, 10.941], [1.019, 7.004, 11.089], [4.751, 5.036, 11.277], [1.015, 7.265, 9.504], [7.012, 6.582, 7.423], [9.086, 5.533, 10.66], [3.934, 6.487, 6.044], [2.88, 9.091, 9.118], [9.583, 1.3, 7.372], [5.411, 6.386, 5.35], [4.66, 1.943, 6.324], [0.157, 7.94, 5.103], [6.974, 6.236, 5.822], [2.191, 0.344, 11.83], [3.053, 1.877, 9.74], [6.247, 4.493, 11.472], [1.915, 0.639, 7.56], [9.534, 1.0, 5.768], [1.792, 3.168, 7.689], [2.84, 7.321, 5.185], [8.152, 7.243, 8.383], [7.395, 0.229, 7.987], [2.162, 9.77, 5.299], [4.149, 7.168, 7.486], [7.429, 4.682, 5.503], [3.195, 5.057, 6.27], [1.643, 8.293, 5.682], [4.382, 1.837, 11.897], [4.227, 7.133, 10.055], [9.048, 9.944, 5.501], [7.467, 2.858, 7.417], [8.179, 4.92, 14.998], [6.366, 3.123, 10.666], [5.852, 1.634, 11.14], [4.41, 3.12, 7.414], [1.981, 0.748, 5.915], [2.847, 1.75, 11.359], [0.613, 1.717, 9.658], [5.457, 9.0, 8.607], [1.767, 2.886, 11.875], [7.337, 3.072, 5.809], [9.196, 7.953, 7.355], [1.437, 8.235, 7.279], [0.988, 9.893, 12.314], [0.47, 0.489, 20.982], [0.546, 8.477, 21.072], [2.307, 0.361, 24.36], [0.555, 6.759, 24.784], [4.33, 0.411, 20.457], [2.311, 9.607, 22.775], [7.565, 0.433, 20.308], [5.808, 9.615, 22.772], [9.306, 0.362, 24.358], [5.808, 7.088, 22.973], [9.342, 9.686, 20.67], [5.807, 0.364, 24.356], [0.679, 5.69, 20.7], [0.555, 4.449, 13.47], [5.807, 1.838, 22.966], [5.895, 9.686, 20.696], [7.558, 8.201, 23.256], [7.558, 4.319, 24.729], [5.807, 5.614, 24.361], [0.559, 2.947, 23.258], [4.059, 4.318, 24.732], [4.072, 5.734, 20.95], [3.993, 5.088, 17.268], [9.278, 4.525, 20.621], [4.47, 0.044, 17.741], [7.583, 5.368, 11.321], [9.451, 7.514, 14.668], [0.516, 3.22, 21.152], [0.558, 4.317, 24.729], [9.308, 7.083, 22.963], [2.336, 8.312, 19.273], [7.561, 6.761, 24.783], [7.637, 8.48, 21.152], [7.558, 2.951, 23.255], [2.308, 7.08, 22.97], [0.327, 7.054, 17.242], [4.056, 8.199, 23.26], [0.535, 7.107, 19.153], [7.558, 9.569, 24.731], [0.556, 9.567, 24.726], [2.197, 0.696, 19.14], [2.308, 1.83, 22.968], [3.981, 3.144, 20.96], [4.078, 8.488, 21.147], [4.055, 6.76, 24.788], [5.735, 4.42, 20.565], [9.309, 1.833, 22.968], [7.43, 0.709, 17.486], [5.358, 5.543, 18.755], [2.339, 4.583, 20.625], [4.057, 2.95, 23.257], [4.077, 7.194, 19.504], [1.751, 2.544, 15.161], [2.32, 9.799, 20.622], [2.307, 5.61, 24.361], [5.807, 4.366, 22.774], [4.057, 1.51, 24.784], [4.059, 9.568, 24.733], [0.562, 1.911, 19.596], [7.556, 1.512, 24.781], [9.305, 9.611, 22.773], [4.138, 7.546, 17.294], [7.684, 7.075, 19.109], [9.308, 4.36, 22.772], [0.557, 1.508, 24.787], [7.857, 7.012, 17.2], [3.883, 1.97, 19.105], [0.052, 4.31, 16.27], [9.307, 5.613, 24.355], [7.544, 3.195, 21.192], [0.558, 8.196, 23.255], [2.31, 4.359, 22.776], [9.352, 7.328, 16.363], [7.54, 2.114, 19.776], [2.656, 5.736, 18.764], [6.673, 4.228, 14.848], [9.149, 2.831, 19.32], [6.743, 2.68, 15.462], [2.597, 5.13, 15.593], [3.405, 9.489, 15.401], [9.481, 9.361, 16.359], [4.508, 9.199, 16.622], [4.047, 3.221, 17.483], [7.381, 5.613, 20.587], [9.046, 0.449, 17.055], [8.619, 0.927, 12.688], [8.52, 10.431, 14.063], [5.87, 8.263, 19.258], [2.104, 3.159, 19.181], [9.879, 0.37, 18.651], [9.302, 8.352, 19.177], [9.344, 5.796, 19.114], [9.63, 9.201, 14.447], [1.236, 4.126, 15.106], [9.721, 1.714, 16.197], [0.646, 9.831, 13.849], [5.498, 5.164, 15.744], [6.201, 4.137, 13.132], [5.945, 2.701, 19.317], [6.022, 9.144, 15.92]]}, "run_times": ["melt and quench of 2 cells with the learned potential PET-MAD, 64 runs (172 atoms): 3,551 to 6,414 s each on 4 vCPUs (AMD EPYC, Intel Xeon).", "r²SCAN relaxation, 128 runs (172 atoms): 168 to 1,793 s each on 16 vCPUs (AMD EPYC, Intel Xeon).", "HSE06 single point, 2 runs (172 atoms): 1,101 to 1,253 s each on 16 vCPUs (AMD EPYC, Intel Xeon)."]}